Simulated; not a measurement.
{"formula": "Pm2TeS2", "space_group": "P-3m1", "property": "relaxed structure and formation energy", "method": {"name": "r²SCAN+rVV10", "program": "our DFT code"}, "notes": ["A learned potential took the relaxation's first steps, and DFT finished it. No distortion of lower symmetry was looked for, except any that an order of spins or orbitals brings, so the crystal may be unstable against one.", "The values with spin–orbit coupling rest on a further run, with no atom moved. All the others leave it out. In our tests on six compounds, our DFT code and VASP differed by 0.01 eV per atom on average in the coupling's effect on the formation energy.", "The hull is built from a list of measured and predicted phases of these elements, in the same method. Most of those were relaxed by a learned potential and then loosely by DFT, which in a few left the potential's cell as it was.", "The density takes Pm's mass number as 145.", "The formation energy is relative to double hcp Pm, trigonal Te and orthorhombic S₈.", "Pm is calculated as trivalent, with its 4f electrons held in the core, so their moment and levels are left out. Its PAW file is pslibrary's, regenerated with an added f projector that was set by agreement with VASP.", "Holding 4f in the core leaves false steps in formation energy from one lanthanide to the next. The energy above the hull mostly cancels these steps. A frozen 4f shell overstates the lanthanides' contraction. In our r²SCAN tests against measured cells, insulators' volumes were typically 2% too large with Pr or Nd and 1 to 2% too small with Dy to Tm, against 0.5% too large with Y, La or Lu.", "Promethium has no stable isotope, so this crystal is radioactive.", "The gap in r²SCAN+rVV10 is typically 20 to 30% too narrow, by our tests.", "Its values with spin–orbit coupling are our DFT code's without it, plus the changes that VASP finds in r²SCAN, since our DFT code can't add it with our PAW files that hold 4f electrons in the core."], "values": {"formation_energy_eV_per_atom": -2.192, "energy_above_hull_meV_per_atom": 4, "band_gap_eV": 1.84, "gap_is_direct": false, "least_direct_gap_eV": 2.27, "density_g_per_cm3": 5.68, "volume_Å3_per_atom": 28.16, "magnetic_order_without_4f_moments": "none", "formation_energy_with_spin_orbit_eV_per_atom": -2.182, "band_gap_with_spin_orbit_eV": 1.75, "least_direct_gap_with_spin_orbit_eV": 2.16, "dimensions_of_bonding": 3, "is_polar": false, "nearest_neighbours_Å": {"Pm–S": 2.76, "Pm–Te": 3.35}, "neighbours": {"Pm": "4 S (3 at 2.76 and 1 at 2.84 Å) and 3 Te at 3.35 Å", "Te": "6 Pm at 3.35 Å", "S": "4 Pm (3 at 2.76 and 1 at 2.84 Å)"}, "lowest_mixture_of_other_formulas": [{"formula": "Pm2S3", "space_group": "Pnma", "share_of_atoms": 0.667, "formation_energy_eV_per_atom": -2.428, "structure_is_by_analogy": true}, {"formula": "Pm2Te3", "space_group": "Pnma", "share_of_atoms": 0.333, "formation_energy_eV_per_atom": -1.732, "structure_is_by_analogy": true}], "energy_above_that_mixture_meV_per_atom": 4}, "structure": {"cell": {"a": 4.592, "c": 7.71}, "sites": [["Pm", "2d", "1/3", "2/3", 0.2665], ["Te", "1a", 0, 0, 0], ["S", "2d", "1/3", "2/3", 0.6351]], "relaxed_in": "r²SCAN+rVV10", "before_relaxation": {"source": "a guess, made by putting other elements into another crystal's structure, and relaxing or resizing it with learned potentials", "space_group": "P-3m1", "cell": {"a": 4.618, "c": 7.75}, "sites": [["Pm", "2d", "1/3", "2/3", 0.2686], ["Te", "1a", 0, 0, 0], ["S", "2d", "1/3", "2/3", 0.6361]]}}, "notes_on_the_results": {"notes": ["Through its 3 Te and 4 S, Pm shares edges with 12 Pm, and corners with 3 Pm.", "Learned potentials relaxed some other structures of this formula and put them higher, and DFT didn't calculate them. The nearest is in space group Immm, and is estimated to lie about 60 meV per atom higher.", "The relaxed crystal is itself among the listed phases, one built by analogy with a form of Nd₂TeS₂.", "No moments survive from a start with parallel spins.", "The band gap is indirect, from Γ to K. The least direct gap lies at Γ.", "In VASP's r²SCAN, the gap with spin–orbit coupling is 1.80 eV, against 1.89 eV without it."], "on_the_method": {"known_error": "On compounds with a large volume per atom in our tests, it missed measured formation enthalpies by 0.06 eV per atom and volumes by 1.7% on average. Its competing phases and elements may have used any of our builds. Put on one zero, their energies agreed within 0.13 meV per atom in nine of ten, but about one magnetic run in fifty ended in another state."}}, "run_times": {"relaxation_and_ground_state": ["The learned potential PET-OMat, first guess at the structure, which DFT may not use (5 atoms): 8 s on 4 vCPUs (AMD EPYC).", "Our DFT code, r²SCAN+rVV10 single point, 2 runs (5 atoms): 12 s (75 k-points, spin-polarised) and 12 s (320 k-points) on 4 vCPUs (Intel Xeon).", "Our DFT code, r²SCAN+rVV10 relaxation (5 atoms, 75 k-points, 5 steps): 10 s on 4 vCPUs (Intel Xeon).", "Our DFT code, r²SCAN+rVV10 single point with band energies, 2 runs (5 atoms, 75 k-points): 6 s (bands at 7 k-points) and 9 s (bands at 69 k-points) on 4 vCPUs (Intel Xeon)."]}}